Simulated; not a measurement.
{"formula": "La2Pd4GaSi3", "space_group": "P-4m2", "property": "orbital make-up of the electronic states", "method": {"name": "r²SCAN, with Löwdin's projections of the states", "program": "our DFT code", "known_error": "In our tests on 61 crystals, our DFT code and VASP agreed within 0.05 eV on a centre and 1 point on a share nine times in ten, but another choice of orbitals often changes a share by 10 to 60% of itself, and typically moves a centre by 0.1 eV, or by 0.3 for an early metal's d and 0.7 for a metal's p."}, "notes": ["Our DFT code projects the states on free atoms' orbitals, made orthogonal by Löwdin's method, and our own script averages over energy, so counts and shares are approximate.", "A shell's centre is the mean energy of the middle 80% of its filled states, over all its element's atoms, and its marks are the means around their 10% and 90% points. Its count includes its share of the bonds, so a formally empty shell has one too.", "Energies are from the Fermi level, and states are counted down to −12 eV, or −17 for La 5d, Ga 4s, Ga 4p and Si 3p. A shell may have gaps between its marks, so its centre is a mean and needn't be a level. Weight in a distant band can pull a mark far out, and the centre too.", "Densities of states are of both spins, and are converged to about 5%, except beside narrow peaks and in dips. Those at the Fermi level are averaged over about 0.1 eV, so beside a steep edge they take in its tail.", "The rest of the states lies in shells that aren't named, such as most elements' outer s, or in no orbital, as between the atoms. Most metals' empty p shells aren't projected on, so their neighbours' counts and shares take in part of that weight.", "The d shell of La is wide enough to take in part of the neighbours' states, so its weight in the filled states and at the Fermi level can be too high.", "The f shell of La is empty in the free atom, so its count is mixed in from other states, and its weight in the filled states and at the Fermi level depends much on the projection."], "values": {"filled_shells": {"La 5d": {"electrons_per_atom": 2.1, "centre_eV": -2.55, "lower_mark_eV": -7.4, "upper_mark_eV": -0.3}, "La 4f": {"electrons_per_atom": 0.2, "centre_eV": -2.08, "lower_mark_eV": -5.4, "upper_mark_eV": -0.2}, "Pd 4d": {"electrons_per_atom": 9.2, "centre_eV": -3.81, "lower_mark_eV": -5.3, "upper_mark_eV": -2.2}, "Ga 4s": {"electrons_per_atom": 1.2, "centre_eV": -6.57, "lower_mark_eV": -9.1, "upper_mark_eV": -1.7}, "Ga 4p": {"electrons_per_atom": 2.1, "centre_eV": -3.1, "lower_mark_eV": -7.8, "upper_mark_eV": -0.3}, "Si 3p": {"electrons_per_atom": 2.8, "centre_eV": -3.13, "lower_mark_eV": -5.6, "upper_mark_eV": -0.5}}, "states_at_the_fermi_level_per_eV_per_atom": 0.55, "mean_states_per_eV_per_atom_in_ranges_from_the_fermi_level": {"−1.5 to 0 eV": 0.55, "−0.3 to 0 eV": 0.55, "0 to 0.3 eV": 0.52, "0 to 1.5 eV": 0.4}, "shares_at_the_fermi_level_percent": {"La 5d": 30, "Si 3p": 28, "Pd 4d": 20, "Ga 4p": 10, "La 4f": 3, "Ga 4s": 1, "the rest": 9}, "states_at_the_fermi_level_per_eV_per_atom_of_its_element": {"La 5d": 0.82, "La 4f": 0.078, "Pd 4d": 0.28, "Ga 4s": 0.033, "Ga 4p": 0.53, "Si 3p": 0.52}}, "structure": {"cell": {"a": 4.308, "c": 10.036}, "sites": [["La", "2g", 0, 0.5, 0.2523], ["Pd", "1a", 0, 0, 0], ["Pd", "1b", 0.5, 0.5, 0], ["Pd", "2g", 0, 0.5, 0.6303], ["Ga", "1c", 0.5, 0.5, 0.5], ["Si", "1d", 0, 0, 0.5], ["Si", "2g", 0, 0.5, 0.875]], "relaxed_in": "r²SCAN", "starting_structure": "a calculated one from the Alexandria database"}, "ground_state": {"method": "r²SCAN", "program": "our DFT code", "energy_above_hull_meV_per_atom": 9, "magnetic_order": "none"}, "notes_on_the_results": {"notes": ["Within 1.5 eV of the Fermi level the density of states, per eV and atom and averaged over about 0.1 eV, is highest (0.80) at −0.70 eV. It stays above half of that from −1.08 to +0.53 eV. Within 1.5 eV of the Fermi level it is lowest (0.27) at the upper end of that range."]}, "run_times": {"this_property": ["Our DFT code, r²SCAN single point with density of states (10 atoms, 256 k-points, 1,575-point k-mesh for the density of states): 27 s on 16 vCPUs (AMD EPYC)."]}}